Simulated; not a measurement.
{"material": "amorphous SiO₂/largely crystalline HfO₂ with an oxide layer of In", "family": "dipole layers between amorphous silica and largely crystalline hafnia", "design": {"dopant": "In", "codopant": null, "share": 50}, "added_cations_1e14_per_cm2": {"In": 7.26}, "method": "Learned potentials made this structure. NEP89 quenched the two films, and PET-MAD relaxed them, and then, with every mass set to 25 u, melted the middle of the stack at 5000 K, held it at 3200 K for 4.5 ps, cooled it to 1400 K in 9 ps and then to 100 K, and relaxed it. r²SCAN at 500 eV (PAW, Γ point, dipole correction) then relaxed it for up to 12 steps, towards 0.12 eV/Å. Atoms tagged 0 stayed where the potentials put them, and those tagged 2 moved as one body. The undoped stacks' and crystalline oxides' values were calculated beforehand in the DFT code, with the same PAW files. A threshold shift is the vacuum step of a blank, which is the same stack with a layer of HfO₂, less this stack's.", "check_against_measurements": "This method missed its check: for six elements, differences between mean shifts were 0.32 V off, where 0.25 was allowed and predicting no change gives 0.44. That supports a large change's direction, and not its size. The other quantities are unchecked. No measured shift was compared for In.", "limits": "There is no silicon channel, gate metal or fixed charge, and the layer was put at the interface by hand. The potentials have no explicit long-range electrostatics. PET-MAD's energies favour large dipoles more than r²SCAN's do, so it probably exaggerates differences between layers. The slab's free faces can set its gap. The melt's height is fixed by an assumed volume for each oxide, which the added thickness mostly repeats.", "note": "This is one small glass. Its step scatters from glass to glass by 0.6 to 1.2 V, depending on the layer, so only the mean of many is a prediction. A state's shares are as the DFT code divides it among the atoms, and another division would give other shares.", "zero_of_the_shifts": "The blank only adds HfO₂ to HfO₂, which should shift nothing, yet its vacuum step lies 0.26 ± 0.05 V from that of the stack with no layer, for an unknown cause. So the zero of these shifts is unsure by about that much, and those from the blank were mostly more negative than the measured ones. This layer's mean shift is negative from the blank and positive from the stack with no layer, so the calculation doesn't show which way it moves a threshold.", "threshold_shift_of_all_cells_V": {"mean": -0.026, "standard_error": 0.066, "cells": 124, "mean_from_the_stack_with_no_layer": 0.25}, "r2SCAN": {"vacuum_step_hafnia_less_silica_eV": -2.158, "slab_gap_eV": 2.948, "highest_filled_state_shares": {"O": 0.93, "Si": 0.01, "Hf": 0.05, "In": 0.01}, "lowest_empty_state_shares": {"O": 0.57, "Si": 0.02, "Hf": 0.06, "In": 0.35}, "threshold_shift_V": 0.696, "largest_force_left_eV_per_angstrom": 0.118, "dopants": {"In": {"effective_coordination_number": 4.78, "oxygen_bond_angstrom": 2.116, "share_of_its_oxygens_on_Si": 0.32, "share_of_its_oxygens_on_Hf": 0.71}}, "Si_O_Si_bridges": 42, "oxygens_on_one_Si": 12, "O_O_bonds": 0}, "structure_from_the_learned_potentials": {"cell_angstrom": [10.5, 10.5, 29.0], "elements": "O Si O O O O O O O O O O O Si Si Si O O Si Si O O O O Si Si O Si Si O Si O Si O O O O Si O Si Si O O O Si O O O O O Si O O O O O O O Si O Si O Si O O Si Si Si Si O O O Hf O O Hf Hf O O O O O O O O O O O O Hf O O O Hf O Hf O O O O O O Hf O Hf O O Hf Hf Hf O O Hf O O O Hf Hf O O O O Hf O Hf Hf O Hf O Hf O Hf O O Hf Hf O O O Hf O O O Hf O In O In In O In O O O In O In O O O O O In In", "tags": "01100111000100001100110111110001100100111000001010010110000111100011001111121122222111212221111211212221112211212222112211212122112221122211121211111111111111111111", "positions_angstrom": [[9.02, 7.674, 6.132], [7.836, 8.291, 12.363], [3.556, 5.31, 10.386], [6.569, 7.898, 8.742], [5.704, 0.952, 7.784], [7.451, 6.865, 13.046], [10.379, 5.198, 12.751], [2.414, 1.765, 9.846], [7.184, 9.766, 6.194], [5.627, 4.313, 5.566], [6.888, 3.154, 7.451], [1.53, 3.778, 11.308], [9.786, 10.264, 6.092], [10.114, 6.482, 6.47], [3.222, 9.884, 6.412], [6.782, 3.162, 5.822], [8.986, 8.903, 13.336], [2.743, 9.174, 12.676], [4.653, 4.762, 6.832], [9.652, 3.538, 6.106], [5.88, 6.252, 10.536], [3.427, 7.769, 10.574], [3.261, 10.345, 7.964], [5.48, 2.711, 9.815], [8.866, 2.961, 15.47], [2.56, 6.555, 9.958], [1.958, 9.806, 10.202], [2.685, 9.381, 14.272], [9.175, 4.836, 8.728], [6.327, 1.685, 5.332], [5.993, 0.391, 6.26], [6.957, 10.222, 9.984], [3.15, 9.234, 11.139], [0.166, 2.249, 5.965], [3.303, 5.57, 6.407], [4.553, 4.103, 15.215], [5.41, 5.811, 7.798], [2.508, 6.942, 6.824], [4.479, 10.142, 10.949], [5.217, 2.64, 11.397], [7.689, 8.879, 9.429], [2.224, 7.022, 8.417], [3.272, 8.268, 6.332], [9.987, 6.098, 8.062], [8.67, 9.215, 6.622], [1.891, 0.118, 5.791], [8.32, 8.198, 10.785], [4.352, 3.371, 7.668], [6.17, 1.423, 11.834], [10.084, 5.055, 5.66], [0.534, 0.724, 6.494], [9.791, 4.482, 10.177], [1.067, 7.062, 6.113], [1.219, 1.459, 12.387], [5.469, 4.118, 11.981], [8.748, 9.251, 8.244], [8.274, 3.358, 5.251], [9.363, 3.619, 7.69], [5.638, 2.512, 8.257], [3.691, 2.328, 12.01], [6.039, 10.391, 11.313], [4.345, 6.331, 12.807], [0.413, 4.949, 11.268], [4.597, 10.316, 5.692], [0.81, 0.624, 8.124], [6.348, 6.304, 8.997], [2.125, 2.299, 11.363], [4.787, 5.545, 11.483], [2.168, 0.381, 9.014], [7.698, 5.417, 8.992], [6.531, 9.291, 12.4], [1.144, 6.283, 10.677], [9.192, 9.151, 15.3], [5.964, 1.369, 19.027], [8.969, 9.031, 17.604], [2.035, 0.752, 23.317], [2.005, 9.675, 19.551], [0.239, 8.81, 20.143], [3.784, 7.15, 23.748], [3.784, 9.957, 23.689], [7.283, 9.959, 23.697], [7.286, 1.901, 23.747], [3.785, 4.708, 23.694], [3.428, 0.622, 19.415], [7.239, 3.926, 20.066], [3.396, 6.496, 16.213], [9.025, 4.754, 21.741], [9.1, 3.79, 18.226], [9.034, 7.476, 21.933], [9.034, 0.754, 23.319], [5.533, 10.002, 21.735], [3.872, 3.523, 20.079], [2.124, 8.495, 17.932], [0.666, 1.628, 14.317], [7.36, 9.008, 19.816], [2.035, 6.002, 23.321], [8.345, 4.52, 15.239], [2.062, 3.075, 14.777], [9.024, 10.003, 21.735], [8.366, 6.501, 18.543], [7.283, 4.71, 23.702], [5.534, 4.754, 21.74], [5.536, 0.753, 23.321], [7.219, 9.291, 15.768], [5.464, 10.294, 15.755], [6.394, 6.589, 16.056], [3.784, 1.898, 23.747], [0.286, 3.339, 22.221], [0.155, 2.345, 18.276], [1.889, 4.81, 19.496], [2.032, 4.75, 21.739], [0.656, 0.477, 18.761], [3.787, 8.588, 22.218], [2.035, 2.224, 21.929], [5.535, 7.475, 21.936], [2.032, 9.999, 21.734], [7.211, 7.824, 17.634], [9.204, 5.183, 19.655], [0.282, 9.958, 23.687], [0.286, 7.15, 23.747], [3.799, 8.64, 20.086], [8.819, 1.297, 18.929], [0.285, 8.587, 22.217], [3.531, 5.899, 19.345], [7.285, 3.344, 22.224], [7.406, 2.616, 18.471], [7.286, 7.152, 23.749], [3.786, 3.339, 22.221], [0.361, 3.394, 20.038], [5.356, 5.012, 19.676], [0.286, 1.899, 23.746], [9.033, 6.004, 23.324], [5.537, 2.226, 21.935], [5.852, 6.712, 18.784], [9.201, 9.85, 19.393], [5.536, 6.003, 23.325], [9.035, 2.227, 21.933], [0.284, 4.708, 23.692], [5.599, 3.828, 17.985], [4.064, 2.151, 18.43], [0.434, 6.04, 19.885], [2.035, 7.473, 21.932], [7.533, 2.502, 16.38], [7.284, 8.593, 22.221], [9.746, 7.208, 15.613], [6.379, 4.477, 16.058], [4.21, 8.938, 14.873], [1.194, 7.272, 16.518], [4.812, 6.855, 14.663], [2.2, 3.067, 18.015], [3.975, 7.516, 18.094], [4.39, 1.292, 16.682], [9.259, 2.329, 14.058], [2.525, 0.459, 14.605], [2.645, 4.448, 16.194], [5.413, 9.083, 17.662], [5.416, 9.969, 19.624], [10.278, 2.667, 16.283], [10.386, 0.133, 15.35], [1.307, 5.401, 17.462], [1.566, 8.418, 14.861], [5.576, 1.046, 14.326], [9.068, 6.039, 13.988], [3.927, 2.18, 14.399]]}, "structure_after_r2SCAN": {"cell_angstrom": [10.5, 10.5, 29.0], "elements": "O Si O O O O O O O O O O O Si Si Si O O Si Si O O O O Si Si O Si Si O Si O Si O O O O Si O Si Si O O O Si O O O O O Si O O O O O O O Si O Si O Si O O Si Si Si Si O O O Hf O O Hf Hf O O O O O O O O O O O O Hf O O O Hf O Hf O O O O O O Hf O Hf O O Hf Hf Hf O O Hf O O O Hf Hf O O O O Hf O Hf Hf O Hf O Hf O Hf O O Hf Hf O O O Hf O O O Hf O In O In In O In O O O In O In O O O O O In In", "tags": "01100111000100001100110111110001100100111000001010010110000111100011001111121122222111212221111211212221112211212222112211212122112221122211121211111111111111111111", "positions_angstrom": [[9.02, 7.674, 6.132], [7.863, 8.202, 12.313], [3.572, 5.274, 10.295], [6.569, 7.898, 8.742], [5.704, 0.952, 7.784], [7.369, 6.796, 12.985], [10.409, 5.133, 12.724], [2.487, 1.781, 9.776], [7.184, 9.766, 6.194], [5.627, 4.313, 5.566], [6.888, 3.154, 7.451], [1.579, 3.753, 11.278], [9.786, 10.264, 6.092], [10.114, 6.482, 6.47], [3.222, 9.884, 6.412], [6.782, 3.162, 5.822], [9.103, 8.662, 13.258], [2.646, 8.994, 12.65], [4.653, 4.762, 6.832], [9.652, 3.538, 6.106], [5.879, 6.252, 10.533], [3.464, 7.757, 10.526], [3.261, 10.345, 7.964], [5.498, 2.714, 9.807], [8.885, 2.805, 15.231], [2.579, 6.543, 9.936], [1.99, 9.823, 10.219], [2.61, 9.221, 14.24], [9.175, 4.836, 8.728], [6.327, 1.685, 5.332], [5.993, 0.391, 6.26], [6.943, 10.188, 10.005], [3.154, 9.191, 11.149], [0.166, 2.249, 5.965], [3.303, 5.57, 6.407], [4.584, 3.83, 15.067], [5.41, 5.811, 7.798], [2.508, 6.942, 6.824], [4.496, 10.104, 11.107], [5.265, 2.623, 11.379], [7.687, 8.869, 9.418], [2.224, 7.022, 8.417], [3.272, 8.268, 6.332], [9.987, 6.098, 8.062], [8.67, 9.215, 6.622], [1.891, 0.118, 5.791], [8.329, 8.137, 10.74], [4.352, 3.371, 7.668], [6.248, 1.43, 11.804], [10.084, 5.055, 5.66], [0.534, 0.724, 6.494], [9.818, 4.469, 10.162], [1.067, 7.062, 6.113], [1.279, 1.363, 12.246], [5.497, 4.106, 11.95], [8.748, 9.251, 8.244], [8.274, 3.358, 5.251], [9.363, 3.619, 7.69], [5.638, 2.512, 8.257], [3.738, 2.289, 11.966], [6.076, 10.373, 11.365], [4.244, 6.247, 12.724], [0.454, 4.916, 11.239], [4.597, 10.316, 5.692], [0.81, 0.624, 8.124], [6.348, 6.304, 8.997], [2.182, 2.279, 11.295], [4.774, 5.495, 11.415], [2.168, 0.381, 9.014], [7.698, 5.417, 8.992], [6.631, 9.275, 12.428], [1.182, 6.267, 10.688], [9.351, 8.986, 15.212], [6.056, 1.169, 18.828], [9.108, 8.822, 17.433], [2.142, 0.521, 23.092], [2.096, 9.485, 19.338], [0.346, 8.599, 19.93], [3.891, 6.92, 23.524], [3.891, 9.727, 23.465], [7.39, 9.728, 23.472], [7.393, 1.67, 23.523], [3.892, 4.477, 23.47], [3.529, 0.423, 19.213], [7.337, 3.699, 19.848], [3.441, 6.308, 16.012], [9.132, 4.524, 21.516], [9.18, 3.583, 18.001], [9.14, 7.245, 21.709], [9.141, 0.523, 23.095], [5.64, 9.772, 21.511], [3.966, 3.31, 19.861], [2.209, 8.276, 17.754], [0.673, 1.522, 14.157], [7.47, 8.799, 19.597], [2.142, 5.772, 23.097], [8.319, 4.345, 15.019], [2.09, 2.941, 14.558], [9.131, 9.772, 21.511], [8.465, 6.29, 18.376], [7.39, 4.479, 23.478], [5.641, 4.523, 21.516], [5.643, 0.522, 23.096], [7.344, 9.098, 15.599], [5.552, 10.058, 15.571], [6.447, 6.396, 15.886], [3.891, 1.668, 23.522], [0.392, 3.108, 21.997], [0.238, 2.143, 18.01], [1.992, 4.578, 19.285], [2.139, 4.519, 21.514], [0.75, 0.284, 18.56], [3.894, 8.357, 21.994], [2.142, 1.993, 21.705], [5.642, 7.244, 21.711], [2.139, 9.768, 21.51], [7.333, 7.608, 17.443], [9.31, 4.949, 19.443], [0.389, 9.727, 23.462], [0.392, 6.92, 23.522], [3.9, 8.434, 19.869], [8.916, 1.088, 18.66], [0.392, 8.356, 21.993], [3.629, 5.67, 19.107], [7.392, 3.113, 22.0], [7.494, 2.401, 18.236], [7.393, 6.921, 23.525], [3.892, 3.108, 21.996], [0.456, 3.15, 19.796], [5.463, 4.793, 19.458], [0.393, 1.668, 23.522], [9.14, 5.774, 23.1], [5.644, 1.995, 21.711], [5.95, 6.496, 18.58], [9.318, 9.667, 19.198], [5.643, 5.773, 23.101], [9.142, 1.996, 21.709], [0.39, 4.478, 23.468], [5.687, 3.62, 17.772], [4.146, 1.941, 18.216], [0.537, 5.801, 19.702], [2.142, 7.242, 21.707], [7.594, 2.28, 16.153], [7.391, 8.362, 21.997], [9.716, 6.978, 15.575], [6.396, 4.277, 15.85], [4.142, 8.769, 14.82], [1.177, 7.042, 16.439], [4.898, 6.754, 14.509], [2.295, 2.844, 17.772], [4.065, 7.304, 17.884], [4.498, 1.064, 16.488], [9.268, 2.182, 13.813], [2.473, 0.305, 14.535], [2.696, 4.286, 15.968], [5.514, 8.857, 17.459], [5.524, 9.758, 19.403], [10.326, 2.599, 16.024], [10.356, 0.101, 15.281], [1.36, 5.163, 17.3], [1.412, 8.351, 14.858], [5.534, 0.75, 14.102], [9.024, 5.956, 13.876], [3.926, 1.934, 14.28]]}, "run_times": ["melt and quench of 2 cells with the learned potential PET-MAD, 64 runs (164 atoms): 2,241 to 4,167 s each on 4 vCPUs (AMD EPYC, Intel Xeon).", "r²SCAN relaxation, 127 runs (164 atoms): 98 to 1,196 s each on 16 vCPUs (AMD EPYC, Intel Xeon).", "HSE06 single point, 4 runs (164 atoms): 420 to 508 s each on 16 vCPUs (AMD EPYC)."]}